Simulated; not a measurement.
{"formula": "Al2Ge2O7", "space_group": "C2/c", "property": "point defect", "of": {"defect": "Dy on Al's site"}, "method": {"name": "HSE06 supercell at one k-point, with the atoms held where r²SCAN left them after a search in PBEsol, and corrected for its size, with the 4f electrons of Dy held in the core, as many as Dy³⁺ has", "program": "VASP 6.6.1, with our DFT code for the band gap and the permittivities, and pydefect 0.10.1 for the correction", "known_error": "This sort of defect wasn't checked systematically, but donors' levels deeper than 0.1 eV were 0.3 eV from measured ones on average, and anion vacancies' 0.5 eV; any level at which the 4f shell of Dy gains or loses an electron is missing, and so is any charge that needs one."}, "notes": ["Charges from +2 to −2 were calculated, in a supercell of 88 atoms whose images lie 9.8 Å apart. There, at one mean-value k-point, away from Γ, VASP relaxed 15 defect structures with PBEsol, and then, with r²SCAN, the best at each charge that the defect held. A relaxation stops, often at its first step in the second functional, once it is predicted to gain under 4 meV more in the first or 8 meV in the second, and that gain is counted. One that runs out of steps may have up to 50 meV left. The size correction (after Kumagai and Oba) uses a static permittivity of 6.1 to 9.1 by axis.", "The 4f electrons of Dy are held in the core, so any band edge, level or trapping that they would bring is left out.", "Each charge's spin was chosen in PBEsol, at a k-point that splits degenerate levels, so a higher one may be the true one. An electron that might trap itself beside it wasn't sought. Only the nearest neighbours are listed, so longer bonds may be left out.", "The remaining notes are on the crystal's structure and ground state.", "The gap in r²SCAN is typically 20 to 30% too narrow, by our tests."], "caution": "Some of these results are doubtful; see the notes after them.", "values": {"host_band_gap_eV": 5.62, "stable_charges": null, "transition_levels": [{"charges": "+1/0", "above_valence_band_eV": null, "below_conduction_band_eV": null}]}, "structure": {"cell": {"a": 7.159, "b": 7.742, "c": 9.716, "beta": 110.5}, "sites": [["Al", "8f", 0.1706, 0.0769, 0.4788], ["Ge", "8f", 0.2406, 0.2518, 0.7945], ["O", "4e", 0, 0.6657, 0.25], ["O", "8f", 0.1008, 0.0831, 0.1026], ["O", "8f", 0.2111, 0.2723, 0.3714], ["O", "8f", 0.2135, 0.4314, 0.1016]], "relaxed_in": "r²SCAN", "starting_structure": "a measured one from the Crystallography Open Database"}, "ground_state": {"method": "r²SCAN", "program": "our DFT code", "energy_above_hull_meV_per_atom": 28, "magnetic_order": "none"}, "notes_on_the_results": {"notes": ["VASP then ran HSE06 on three of the defect's structures and on the perfect cell, with the atoms held. Those are the states that were stable in r²SCAN or might become so, and the hybrid hasn't tested any other charge. The valence-band top is the perfect cell's highest level, moved by r²SCAN's step from its k-point to the true top, and the gap of 5.6 eV is HSE06's by our DFT code.", "The study in r²SCAN has these doubts. At a charge of +2 the last hole lies on the host, is repelled by the defect, and is bound by less than the valence-band top moves from r²SCAN to HSE06, so that charge isn't counted. At a charge of +1, but for the move of the valence-band top to HSE06's, holes are bound hardly more deeply than in the perfect crystal, if at all, and may lie on the host. So that charge isn't counted. Whether a charge more positive than 0 is stable isn't known, since that turns on an energy that this method can't give. The hybrid ran only on its structures, so a level beside a charge of +1 isn't settled here either.", "A charge of +2 isn't counted, since in r²SCAN the last carrier at +2 lies on the host, and is repelled by the defect.", "As the Fermi level rises through the gap, the defect's charge seems to go from +2 to +1, then 0. (+2/+1) isn't settled, and came out 0.48 eV above the valence-band top and 5.14 eV below the conduction-band bottom. (+1/0) isn't settled, and came out 1.07 eV above the valence-band top and 4.55 eV below the conduction-band bottom. No negative state was found to be stable in the gap.", "Counting from the valence-band top, the study from r²SCAN's energies, in the same gap, has (+2/+1) at 0.68 eV; (+1/0) at 1.18 eV. Not all of that study's levels are settled.", "At a charge of 0, it has 5 O at 2.04 to 2.32 Å, where Al had 5 O at 1.74 to 1.92 Å, and lies 0.6 Å off the site, and one O atom has moved 0.8 Å away from the defect's site. At a charge of +1, with one unpaired electron and 78% of the atoms' spin on one O, it has 6 O at 2.13 to 2.51 Å, where Al had 5 O at 1.74 to 1.92 Å (of which 1 O is now 2.75 Å away), and lies 1.0 Å off the site, and one O atom has moved 1.1 Å off its site. At a charge of +2, with two unpaired electrons and 84% of the atoms' spin on three O, it has 6 O at 2.14 to 2.46 Å, where Al had 5 O at 1.74 to 1.92 Å (of which 1 O is now 3.05 Å away), and lies 1.2 Å off the site, and one O atom has moved 1.1 Å off its site.", "HSE06 often makes so wide a gap too narrow, by a few tenths of an eV or, in the widest, by over 2 eV, so levels may lie further from one edge or both than is given, and one just inside the true gap may be missed."]}, "run_times": {"this_property": ["Our DFT code, r²SCAN single point (22 atoms, 45 k-points): 7 s on 4 vCPUs (AMD EPYC 9R45).", "Our DFT code, HSE06 single point with band energies (22 atoms, 30 k-points, bands at 1 k-point): 48 s on 16 vCPUs (AMD EPYC).", "Our DFT code, r²SCAN single point with band energies (22 atoms, 75 k-points, bands at 4 k-points): 14 s on 4 vCPUs (AMD EPYC).", "Our DFT code, r²SCAN DFPT Γ-point phonons, permittivity and Born charges with their ground state (22 atoms, 45 k-points, further k-points of its own for the field's response): 35 s on 16 vCPUs (AMD EPYC).", "pydefect, finite-size charge corrections, 18 runs: 2 to 3 s each on 4 vCPUs, summing to 38 s.", "Its runs, timed or not, include those on the perfect crystal, and the semilocal search for the defect's structures."]}}